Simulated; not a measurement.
{"formula": "PbBi2S4", "space_group": "Pnma", "property": "the elastic constants, and the bulk, shear and Young's moduli", "method": {"name": "small strains, starting from the crystal as relaxed in r²SCAN", "program": "VASP 6.6.1", "run_in": "r²SCAN", "as_run": ["VASP strained the relaxed crystal, in r²SCAN."], "by_quantity": ["bulk modulus: r²SCAN, Hill's mean"], "in_general": "The cell is strained slightly along each independent direction, its atoms are relaxed, and the elastic constants are read from the stresses, in the ground state's own method and magnetic order. The moduli are Hill's means for a dense polycrystal at 0 K. They say how a perfect crystal gives at first, and nothing of when it yields or breaks. Our DFT code, VASP or ABINIT gives the forces and stresses, and our own scripts fit the constants to them. Outside our DFT code they also relax the atoms, and they correct VASP's stress for its cutoff."}, "notes": ["VASP strained the relaxed crystal, in r²SCAN."], "values": {"bulk_modulus_in_GPa": 34, "shear_modulus_in_GPa": 19, "Young's_modulus_in_GPa": 49}, "structure": {"cell": {"a": 12.222, "b": 4.055, "c": 14.765}, "sites": [["Pb", "4c", 0.2261, 0.25, 0.1634], ["Bi", "4c", 0.0767, 0.25, 0.8974], ["Bi", "4c", 0.072, 0.25, 0.3918], ["S", "4c", 0.0018, 0.25, 0.2127], ["S", "4c", 0.0745, 0.25, 0.5865], ["S", "4c", 0.2784, 0.25, 0.8087], ["S", "4c", 0.3617, 0.25, 0.5242]], "relaxed_in": "r²SCAN", "starting_structure": "a measured one from the Crystallography Open Database"}, "notes_on_the_results": {"notes": ["Elastic constants in GPa (atoms relaxed under strains of about 1%, x along a and y in the plane of a and b): C₁₁ = 43.6, C₁₂ = 20.2, C₁₃ = 5.8, C₂₂ = 94.8, C₂₃ = 35.6, C₃₃ = 80.6, C₄₄ = 31.4, C₅₅ = 11.7, C₆₆ = 12.1.", "A polycrystal, by Hill's mean: bulk modulus 34.3 GPa, shear modulus 19.5 GPa, Young's modulus 49.1 GPa, Poisson's ratio 0.26."]}, "run_times": {"this_calculation": ["The learned potential PET-OMat, finite-difference Hessian to precondition DFT's relaxation, 7 runs (28 atoms): 9 to 10 s each on 4 vCPUs (Intel Xeon), summing to 69 s.", "VASP, r²SCAN relaxation in a fixed cell for the elastic constants, 7 runs (28 atoms, 24 k-points): from 16 min (3 steps) to 31 min (5 steps) on 16 vCPUs (AMD EPYC), summing to 2.7 h.", "Together these used 43 vCPU-hours."]}}